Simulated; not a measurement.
{"formula": "K3CaHP2O8", "space_group": "C2/m", "property": "spin–orbit splittings at the band edges", "method": {"name": "r²SCAN with spin–orbit coupling", "program": "dft", "known_error": "In our tests on 11 semiconductors with no atom heavier than tellurium, r²SCAN's split-off energies were typically 5% under the measured ones (in Carrier and Wei, arXiv:cond-mat/0403409), while its gaps are usually too narrow, and its spin splittings have had only one test against measurement (Sakano et al., arXiv:1205.3005)."}, "notes": ["The bands, and so the gap, were made self-consistent with spin–orbit coupling, with no atom moved.", "The crystal has an inversion, which with time reversal keeps every level twofold, so no band's spins are split.", "The remaining notes are on the crystal's structure and ground state.", "The gap in r²SCAN is typically 20 to 30% too narrow, by our tests."], "values": {"r²SCAN_gap_without_the_coupling_eV": 5.85, "r²SCAN_gap_with_the_coupling_eV": 5.85, "valence_top_at": "Γ", "conduction_bottom_at": "Γ", "valence_spin_splitting_meV": 0, "valence_spin_splitting_coefficient_α_eV_Å": 0, "conduction_spin_splitting_meV": 0, "conduction_spin_splitting_coefficient_α_eV_Å": 0}, "structure": {"cell": {"a": 9.881, "b": 5.725, "c": 7.398, "beta": 94.57}, "sites": [["K", "2a", 0, 0, 0], ["K", "4i", 0.331, 0, 0.3125], ["Ca", "2c", 0, 0, 0.5], ["H", "2b", 0, 0.5, 0], ["P", "4i", 0.3396, 0, 0.7529], ["O", "4i", 0.1847, 0, 0.7204], ["O", "4i", 0.3789, 0, 0.9627], ["O", "8j", 0.099, 0.2801, 0.3281]], "relaxed_in": "r²SCAN", "starting_structure": "a calculated one from the Materials Project"}, "ground_state": {"method": "r²SCAN", "program": "dft", "energy_above_hull_meV_per_atom": 0, "magnetic_order": "none"}, "notes_on_the_results": {"notes": ["Without the coupling, neither edge is a threefold level that lies clear of the other bands, so no split-off energy is given."]}, "run_times": {"this_property": ["r²SCAN+SOC single point with band energies (15 atoms, 48 k-points, with a search for the band edges over many further k-points): 23 s on 16 vCPUs (Intel Xeon)."]}}